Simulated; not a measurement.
{"formula": "HfNi2Cu", "space_group": "I4/mmm", "property": "electric field gradients and quadrupole couplings", "method": {"name": "r²SCAN", "program": "our DFT code", "known_error": "In our tests on 74 crystals, 83 quadrupole couplings of various elements lay typically 10% from the measured ones, and within 25% four times in five, though small ones can be far off."}, "notes": ["The gradients are for atoms at rest. Vzz is the tensor's principal value of largest size. A coupling is the size of eQVzz/h, for the isotope's tabulated quadrupole moment Q (Stone, IAEA, INDC(NDS)-0833, 2021).", "Spin–orbit coupling is left out, which can move the gradients at and beside Hf. In our tests it moved some heavy elements' by next to nothing, and Bi's in Bi₂Se₃ by over half.", "The gradient at Ni is less sure than the known error says. In our repeats of gradients over 0.3 × 10²¹ V/m² that passed our other checks, our DFT code's and VASP's sizes differed by over a quarter at 17 of 48 sites of Ni and 12 of 44 of Ir, against 4% of all others."], "caution": "Some of these results are doubtful; see the notes after them.", "structure": {"cell": {"a": 3.782, "c": 7.287}, "sites": [["Hf", "2a", 0, 0, 0], ["Ni", "4d", 0, 0.5, 0.25], ["Cu", "2b", 0, 0, 0.5]], "relaxed_in": "r²SCAN", "starting_structure": "a calculated one from the Alexandria database"}, "values": {"sites": {"Hf": {"Vzz_1e21_V_per_m2": 0.52, "asymmetry": 0.0, "isotope": "177Hf", "quadrupole_coupling_size_MHz": 42.3, "highest_NQR_line_MHz": 9.06}, "Ni": {"Vzz_1e21_V_per_m2": -0.05, "asymmetry": 0.0, "isotope": "61Ni", "quadrupole_coupling_size_MHz": 0.184, "highest_NQR_line_MHz": 0.092}, "Cu": {"Vzz_1e21_V_per_m2": -4.77, "asymmetry": 0.0, "Vzz_axis": "along c", "isotope": "63Cu", "quadrupole_coupling_size_MHz": 25.4, "highest_NQR_line_MHz": 12.7}}}, "ground_state": {"method": "r²SCAN", "program": "our DFT code", "energy_above_hull_meV_per_atom": 53, "magnetic_order": "none"}, "notes_on_the_results": {"notes": ["By Löwdin's projections, Cu's d orbitals hold 9.67 electrons, and dxy + dx²−y² − (dxz + dyz)/2 − dz² is −0.05, with z along the axis of Vzz. These counts move charge from anions to cations, so they compare only between sites with like neighbours, and to about 0.03 electron. A positive imbalance makes Vzz more positive, but uneven p orbitals, which aren't counted, often outweigh it.", "At Hf and Ni, a coarser mesh of k-points may change the gradient by up to a quarter, or by 0.04 × 10²¹ V/m² where it is small.", "The remaining notes are on the crystal's structure and ground state.", "Another structure of this formula, one built by analogy in space group Pmmn, lies 6 meV per atom below the crystal."]}, "run_times": {"this_property": ["Our DFT code, r²SCAN single point with electric field gradients (4 atoms, 21,296 k-points): 22 s on 16 vCPUs (AMD EPYC).", "Our DFT code, r²SCAN single point with electric field gradients (4 atoms, 7,776 k-points): 39 s on 4 vCPUs (Intel Xeon).", "Our DFT code, r²SCAN single point (4 atoms, 3,888 k-points): 29 s on 4 vCPUs (Intel Xeon).", "Together these used 10 vCPU-minutes."]}}